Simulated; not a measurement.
{"formula": "Al2W3O12", "space_group": "Pbcn", "property": "relaxed structure and ground state", "method": {"name": "vdW-DF-cx", "program": "VASP 6.6.1", "in_general": "The crystal is relaxed with density functional theory in VASP, a plane-wave PAW code, using vdW-DF-cx, a nonlocal van der Waals functional, with spin. DFT starts from a learned potential's guess (PET-MAD or PET-OMat) where that lies near the starting structure, and from the starting structure too where the guess goes far. A few collinear magnetic orders are tried wherever a moment survives, and the relaxation keeps the starting symmetry unless such an order lowers it. All this is at 0 K, for perfectly ordered crystals, without zero-point energy, spin–orbit coupling or a Hubbard U. VASP gives the energies, forces and stresses, and our own optimiser moves the atoms and the cell, with the stress corrected for the finite cutoff."}, "structure": {"cell": {"a": 12.606, "b": 9.102, "c": 9.179}, "sites": [["Al", "8d", 0.1201, 0.2503, 0.0354], ["W", "4c", 0, 0.5228, 0.25], ["W", "8d", 0.1448, 0.1011, 0.3785], ["O", "8d", 0.0199, 0.1798, 0.4228], ["O", "8d", 0.062, 0.3666, 0.8849], ["O", "8d", 0.0985, 0.4085, 0.1689], ["O", "8d", 0.1394, 0.0927, 0.9045], ["O", "8d", 0.1732, 0.1344, 0.1911], ["O", "8d", 0.2436, 0.1801, 0.4925]], "relaxed_in": "vdW-DF-cx", "starting_structure": "a calculated one from the Materials Project", "before_relaxation": {"space_group": "Pbcn", "cell": {"a": 12.608, "b": 9.087, "c": 9.165}, "sites": [["Al", "8d", 0.1197, 0.2502, 0.035], ["W", "4c", 0, 0.524, 0.25], ["W", "8d", 0.1449, 0.1025, 0.3806], ["O", "8d", 0.02, 0.1808, 0.4262], ["O", "8d", 0.0644, 0.365, 0.8827], ["O", "8d", 0.0966, 0.4091, 0.1653], ["O", "8d", 0.14, 0.0914, 0.9075], ["O", "8d", 0.1708, 0.1366, 0.1924], ["O", "8d", 0.2445, 0.1818, 0.4933]]}}, "values": {"volume_Å3_per_atom": 15.49, "density_g_per_cm3": 5.03, "formation_energy_eV_per_atom": -2.447, "band_gap_eV": 4.51, "least_direct_gap_eV": 4.57, "magnetic_order": "none"}, "notes_on_the_results": {"notes": ["Relaxed Al₂W₃O₁₂: space group Pbcn, 68 atoms in the primitive cell, 15.49 Å³ per atom, 5.03 g/cm³", "Neighbours: Al has 6 O at 1.87 to 1.92 Å [AlO₆ octahedron]. W1 and W2 have 4 O at 1.78 Å [WO₄ tetrahedron]. O1, O2, O3, O4, O5 and O6 have 1 W at 1.78 Å and 1 Al at 1.87 to 1.92 Å (W–O–Al 139 to 176°). The shortest Al–W distance is 3.44 Å.", "Formation energy: −2.447 eV per atom, from fcc Al (space group Fm-3m), bcc W (space group Im-3m) and O₂ molecules.", "Magnetism: no moments survive from a start with parallel spins.", "Band gap (vdW-DF-cx): 4.51 eV, indirect, from Γ to a point near k = (0, 0.42, 0). At their nearest, the two edges' k-points lie 0.29 Å⁻¹ apart. The least direct gap is 4.57 eV, at a point near k = (0, 0.17, 0). Here k is in the reciprocal axes of the conventional cell."]}, "run_times": {"this_calculation": ["The learned potential PET-MAD, first guess at the structure, which DFT may not use (68 atoms): 32 s on 4 vCPUs (AMD EPYC).", "VASP, vdW-DF-cx single point, 2 runs (68 atoms): 20 min (24 k-points) and 38 min (4 k-points, spin-polarised, light settings) on 32 vCPUs (AMD EPYC).", "The learned potential PET-OMat, finite-difference Hessian to precondition DFT's relaxation (68 atoms): 25 s on 4 vCPUs (AMD EPYC).", "VASP, vdW-DF-cx relaxation (68 atoms, 4 k-points, 5 steps): 37 min on 32 vCPUs (AMD EPYC).", "VASP, vdW-DF-cx single point with band energies (68 atoms, 8 k-points, bands at 70 k-points): 63 min on 32 vCPUs (AMD EPYC).", "Together these used 85 vCPU-hours."]}}